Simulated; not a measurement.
{"formula": "Mg2CoNiGe2", "space_group": "Ibam", "property": "orbital make-up of the electronic states", "method": {"name": "r²SCAN, with Löwdin's projections of the states", "program": "our DFT code", "known_error": "In our tests on 61 crystals, our DFT code and VASP agreed within 0.05 eV on a centre and 1 point on a share nine times in ten, but another choice of orbitals often changes a share by 10 to 60% of itself, and typically moves a centre by 0.1 eV, or by 0.3 for an early metal's d and 0.7 for a metal's p."}, "notes": ["Our DFT code projects the states on free atoms' orbitals, made orthogonal by Löwdin's method, and our own script averages over energy, so counts and shares are approximate.", "A shell's centre is the mean energy of the middle 80% of its filled states, over all its element's atoms, and its marks are the means around their 10% and 90% points. Its count includes its share of the bonds, so a formally empty shell has one too.", "Energies are from the Fermi level, and states are counted down to −12 eV, or −17 for Ge 4s and Ge 4p. A shell may have gaps between its marks, so its centre is a mean and needn't be a level. Weight in a distant band can pull a mark far out, and the centre too.", "Densities of states are of both spins, and are converged to about 5%, except beside narrow peaks and in dips. Those at the Fermi level are averaged over about 0.1 eV, so beside a steep edge they take in its tail.", "The rest of the states lies in shells that aren't named, such as most elements' outer s, or in no orbital, as between the atoms. Most metals' empty p shells aren't projected on, so their neighbours' counts and shares take in part of that weight.", "The remaining notes are on the crystal's structure and ground state.", "r²SCAN puts the magnetic metals Cr, Fe and Co too low in energy beside many of their compounds, so one that has been made can seem unstable, most of all where that element is among its competing phases.", "r²SCAN can give a metal moments that are too large, or that the real one lacks, and can choose the wrong order."], "values": {"filled_shells": {"Co 3d": {"electrons_per_atom": 8.0, "centre_eV": -2.23, "lower_mark_eV": -4.0, "upper_mark_eV": -0.9}, "Ni 3d": {"electrons_per_atom": 8.9, "centre_eV": -2.22, "lower_mark_eV": -3.8, "upper_mark_eV": -1.0}, "Ge 4s": {"electrons_per_atom": 1.6, "centre_eV": -9.23, "lower_mark_eV": -10.7, "upper_mark_eV": -4.4}, "Ge 4p": {"electrons_per_atom": 3.7, "centre_eV": -3.45, "lower_mark_eV": -5.6, "upper_mark_eV": -0.9}}, "states_at_the_fermi_level_per_eV_per_atom": 0.44, "mean_states_per_eV_per_atom_in_ranges_from_the_fermi_level": {"−1.5 to 0 eV": 0.68, "−0.3 to 0 eV": 0.44, "0 to 0.3 eV": 0.49, "0 to 1.5 eV": 0.42}, "shares_at_the_fermi_level_percent": {"Ge 4p": 36, "Co 3d": 28, "Ni 3d": 18, "Ge 4s": 3, "the rest": 15}, "states_at_the_fermi_level_per_eV_per_atom_of_its_element": {"Co 3d": 0.75, "Ni 3d": 0.47, "Ge 4s": 0.039, "Ge 4p": 0.47}}, "structure": {"cell": {"a": 5.542, "b": 12.211, "c": 5.501}, "sites": [["Mg", "8j", 0.247, 0.3412, 0], ["Co", "4a", 0, 0, 0.25], ["Ni", "4b", 0.5, 0, 0.25], ["Ge", "8j", 0.246, 0.114, 0]], "relaxed_in": "r²SCAN", "starting_structure": "a calculated one from the Alexandria database"}, "ground_state": {"method": "r²SCAN", "program": "our DFT code", "energy_above_hull_meV_per_atom": 7, "magnetic_order": "antiferromagnetic"}, "notes_on_the_results": {"notes": ["Within 1.5 eV of the Fermi level the density of states, per eV and atom and averaged over about 0.1 eV, is highest (1.39) at −1.40 eV. Within 1.5 eV of the Fermi level it is lowest (0.21) at the upper end of that range."]}, "run_times": {"this_property": ["Our DFT code, r²SCAN single point with density of states (12 atoms, 7×7×7 k-mesh, 13×13×13 k-mesh for the density of states, spin-polarised): 2.7 min on 16 vCPUs (AMD EPYC)."]}}